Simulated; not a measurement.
{"formula": "LiReO2F4", "space_group": "P-42_1m", "property": "effective masses", "method": {"name": "r²SCAN+rVV10 without spin–orbit coupling or phonons, as the bare bands' conductivity masses, averaged over each edge's carriers at 300 K", "program": "The DFT code and BoltzTraP2 26.3.1"}, "notes": ["A carrier's mass is the harmonic mean over directions.", "The distance to the next band is the least at one k-point, among the states within 0.1 eV of the edge.", "A density-of-states mass gives the effective density of states at 300 K, and can lie under the conductivity mass where a band isn't parabolic.", "Spin–orbit coupling on its heavy atoms can change the masses markedly.", "Values are capped at 50 mₑ. A heavier mass is only rough, and the interpolation's noise can make it far too light.", "The remaining notes are on the crystal's structure and ground state.", "The gap of a halide in r²SCAN+rVV10 is typically 25 to 35% too narrow, by our tests.", "With spin–orbit coupling a gap in r²SCAN+rVV10 is usually too narrow, so it needn't be nearer the real one than the gap without."], "caution": "Some of these results are doubtful; see the notes after them.", "values": {"electron_mass_mₑ": 17, "electron_masses_by_direction_mₑ": {"in the ab plane": 12, "along c": "over 50"}, "electron_density_of_states_mass_mₑ": 23, "effective_density_of_conduction_states_at_300_K_per_cm3": 2.8e+21, "conduction_bottom_at": "M", "distance_to_the_next_conduction_band_eV": 0.0, "hole_mass_mₑ": "over 50", "hole_masses_by_direction_mₑ": {"in the ab plane": "over 50", "along c": "over 50"}, "hole_density_of_states_mass_mₑ": 40, "effective_density_of_valence_states_at_300_K_per_cm3": 6.5e+21, "valence_top_at": "A", "distance_to_the_next_valence_band_eV": 0.0}, "structure": {"cell": {"a": 4.644, "c": 8.763}, "sites": [["Li", "2c", 0, 0.5, 0.0801], ["Re", "2c", 0, 0.5, 0.7219], ["O", "4e", 0.2, 0.7, 0.6023], ["F", "4e", 0.1885, 0.6885, 0.9047], ["F", "4e", 0.2195, 0.7195, 0.2402]], "relaxed_in": "r²SCAN+rVV10", "starting_structure": "a measured one from the Crystallography Open Database"}, "ground_state": {"method": "r²SCAN+rVV10", "program": "dft", "energy_above_hull_meV_per_atom": 0, "magnetic_order": "none"}, "notes_on_the_results": {"notes": ["The conduction band comes within 0.02 eV of its bottom at A too.", "Electrons, whose edge lies at M: 11.7 mₑ in the ab plane and 200 along c, with a harmonic mean of 17.0. Their band comes within 0.02 eV of that edge at A, where the gap counts as direct. Their density-of-states mass, with all bands and valleys, is 23.2 mₑ. Two bands meet at the edge.", "Holes, whose edge lies at A: 64 mₑ in the ab plane and 140 along c, with a harmonic mean of 78. Their density-of-states mass, with all bands and valleys, is 40.5 mₑ. Two bands meet at the edge."], "on_the_method": {"known_error": "We have no test on bands as narrow as its electrons' and holes', whose masses depend strongly on the functional, and whose real carriers often hop as small polarons."}}, "run_times": {"this_property": ["r²SCAN+rVV10 single point with band energies, 3 runs (16 atoms, 75 k-points): from 6 s (bands at 1 k-point) to 12 s (bands at 40 k-points) on 4 vCPUs (AMD EPYC), summing to 26 s.", "r²SCAN+rVV10 single point with band energies, 3 runs (16 atoms, 75 k-points): from 10 s (bands at 112 k-points) to 24 s (bands at 320 k-points) on 16 vCPUs (AMD EPYC), summing to 55 s.", "BoltzTraP2, band interpolation and Boltzmann transport (16 atoms, 6 bands, 145 irreducible k-points): 7 s on 4 vCPUs (AMD EPYC).", "Together these used 17 vCPU-minutes."]}}